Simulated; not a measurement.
{"formula": "PdAg2Au8", "space_group": "C2/m", "property": "plasma frequency and Fermi velocity", "method": {"name": "r²SCAN", "program": "The DFT code and BoltzTraP2 26.3.1", "known_error": "In our tests on 28 metals, its plasma frequencies missed the measured ones by 13% in the median and were mostly too high, most of all in the magnets Fe and FeSn, at 1.7 and 2.6 times the measured."}, "notes": ["The sums over the Fermi surface are at 300 K, without spin–orbit coupling. The plasma frequency is Drude's, unscreened. All electrons are taken to have one mean free path λ, which isn't calculated. Correlations that make electrons heavier are left out."], "caution": "Some of these results are doubtful; see the notes after them.", "structure": {"cell": {"a": 14.754, "b": 4.107, "c": 6.462, "beta": 104.92}, "sites": [["Pd", "2a", 0, 0, 0], ["Ag", "4i", 0.2731, 0, 0.3636], ["Au", "4i", 0.091, 0, 0.4501], ["Au", "4i", 0.1804, 0, 0.9078], ["Au", "4i", 0.3641, 0, 0.8201], ["Au", "4i", 0.4552, 0, 0.2709]], "relaxed_in": "r²SCAN", "starting_structure": "a calculated one from the Alexandria database"}, "values": {"plasma_frequency_eV": 7.16, "rms_fermi_velocity_1e5_m_per_s": 11.0, "resistivity_times_mean_free_path_1e-16_ohm_m2": 10.8, "lowest_plasma_frequency_eV": 6.95, "highest_plasma_frequency_eV": 7.3, "resistivity_times_mean_free_path_along_best_axis_1e-16_ohm_m2": 10.6, "resistivity_times_mean_free_path_along_worst_axis_1e-16_ohm_m2": 11.4}, "ground_state": {"method": "r²SCAN", "program": "dft", "energy_above_hull_meV_per_atom": 3, "magnetic_order": "none"}, "notes_on_the_results": {"notes": ["The plasma frequency is 7.30 eV along b, 7.23 at 3° from c and 6.95 at 3° from the normal to the bc plane, with a root mean square of 7.16. On their own k-mesh, these sums have 0.28 states per eV and atom at the Fermi level.", "The resistivity times λ is 11.4 × 10⁻¹⁶ Ω m² at 2° from the normal to the bc plane and 10.6 across that direction, with a harmonic mean of 10.8.", "A check of the slopes at some points suggests that the interpolation makes the plasma frequency about 3% too low."]}, "run_times": {"this_property": ["r²SCAN single point with band energies, 18 runs (11 atoms, 240 k-points): from 16 s (bands at 121 k-points) to 46 s (bands at 896 k-points) on 16 vCPUs (AMD EPYC), summing to 9.4 min.", "BoltzTraP2, band interpolation and Boltzmann transport, 4 runs (11 atoms, 5 bands): from 12 s (896 irreducible k-points) to 42 s (2,570 irreducible k-points) on 4 vCPUs (AMD EPYC), summing to 83 s.", "BoltzTraP2, band interpolation and Boltzmann transport (11 atoms, 5 bands, 7,192 irreducible k-points): 2.2 min on 32 vCPUs (Intel Xeon).", "Together these used 3.8 vCPU-hours."]}}